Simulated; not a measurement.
{"formula": "Al2SiTe6", "space_group": "C2/c", "property": "spin–orbit splittings at the band edges", "method": {"name": "r²SCAN with spin–orbit coupling", "program": "dft", "known_error": "In our tests on 11 semiconductors with no atom heavier than tellurium, r²SCAN's split-off energies were typically 5% under the measured ones (in Carrier and Wei, arXiv:cond-mat/0403409), while its gaps are usually too narrow, and its spin splittings have had only one test against measurement (Sakano et al., arXiv:1205.3005)."}, "notes": ["The bands, and so the gap, were made self-consistent with spin–orbit coupling, with no atom moved.", "The crystal has an inversion, which with time reversal keeps every level twofold, so no band's spins are split.", "Coordinates of k are in the reciprocal axes of the conventional cell.", "The remaining notes are on the crystal's structure and ground state.", "The gap in r²SCAN+rVV10 is typically 20 to 30% too narrow, by our tests."], "values": {"r²SCAN_gap_without_the_coupling_eV": 1.44, "r²SCAN_gap_with_the_coupling_eV": 1.42, "valence_top_at": "zone-boundary point k = (0, 1, 0)", "conduction_bottom_at": "near k = (0.33, 0, 0.27)", "valence_spin_splitting_meV": 0, "valence_spin_splitting_coefficient_α_eV_Å": 0, "conduction_spin_splitting_meV": 0, "conduction_spin_splitting_coefficient_α_eV_Å": 0}, "structure": {"cell": {"a": 13.654, "b": 12.999, "c": 8.544, "beta": 119.44}, "sites": [["Al", "8f", 0.2101, 0.1263, -0.0029], ["Si", "4e", 0, 0.6319, 0.25], ["Te", "8f", 0.0829, 0.0635, 0.1273], ["Te", "8f", 0.1317, 0.4663, 0.0286], ["Te", "8f", 0.144, 0.2539, 0.7176]], "relaxed_in": "r²SCAN+rVV10", "starting_structure": "a calculated one from the Alexandria database"}, "ground_state": {"method": "r²SCAN+rVV10", "program": "dft", "energy_above_hull_meV_per_atom": 119, "magnetic_order": "none"}, "notes_on_the_results": {"notes": ["Without the coupling, the valence edge at the zone-boundary point k = (0, 1, 0) has three levels within 216 meV. With it, the second pair of levels there lies 98 meV lower than the first, and the third 216 meV lower. The closest fit to one threefold level has a split-off energy of 14 meV. That doesn't count as a value, since unrelated levels can fit so small an energy by chance.", "Without the coupling, the conduction edge isn't a threefold level that lies clear of the other bands, so it gets no split-off energy."]}, "run_times": {"this_property": ["r²SCAN single point (18 atoms, 18 k-points): 14 s on 4 vCPUs (AMD EPYC).", "r²SCAN single point (18 atoms, 75 k-points): 12 s on 16 vCPUs (AMD EPYC).", "r²SCAN single point with band energies, 3 runs (18 atoms, 18 k-points): from 14 s (bands at 35 k-points) to 19 s (bands at 46 k-points) on 16 vCPUs (AMD EPYC), summing to 48 s.", "r²SCAN+SOC single point with band energies (18 atoms, 18 k-points, with a search for the band edges over many further k-points): 28 s on 16 vCPUs (AMD EPYC).", "Together these used 24 vCPU-minutes."]}}